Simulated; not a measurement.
{"formula": "Mg4Ag5", "space_group": "Immm", "property": "relaxed structure and formation energy", "method": {"name": "r²SCAN", "program": "dft", "known_error": "On alloys and other crystals with few anions or none in our tests, it missed measured formation enthalpies by 0.05 eV per atom and volumes by 1.5% on average. Its competing phases and elements may have used any of our builds. Put on one zero, their energies agreed within 0.13 meV per atom in nine of ten, but about one magnetic run in fifty ended in another state."}, "notes": ["The hull is built from a list of measured and predicted phases of these elements, in the same method. Most of those were relaxed by a learned potential and then loosely by DFT, which in a few left the potential's cell as it was.", "In our tests the cohesive energies of 22 transition metals missed by 0.4 eV per atom on average, and a compound carries its elements' errors in proportion.", "The states at the Fermi level are averaged over about 0.1 eV.", "A label such as Ag1 counts that element's sites, in the structure's order.", "The formation energy is relative to hcp Mg and fcc Ag."], "values": {"formation_energy_eV_per_atom": -0.137, "energy_above_hull_meV_per_atom": 56, "cohesive_energy_eV_per_atom": 2.49, "band_gap_eV": 0.0, "states_at_fermi_level_per_eV_per_atom": 0.28, "unenhanced_sommerfeld_coefficient_mJ_per_K2_per_mol_of_atoms": 0.65, "density_g_per_cm3": 6.48, "volume_Å3_per_atom": 18.13, "magnetic_order": "none", "dimensions_of_bonding": 3, "is_polar": false, "nearest_neighbours_Å": {"Mg–Ag": 2.81}, "neighbours": {"Mg": "8 Ag (6 at 2.81 to 2.86 and 2 at 3.22 to 3.42 Å) and 6 Mg at 2.99 to 3.40 Å", "Ag1": "8 Mg at 2.81 Å and 4 Ag at 3.26 Å", "Ag2": "6 Mg (4 at 2.86 and 2 at 3.42 Å) and 8 Ag at 2.88 to 3.40 Å", "Ag3": "6 Mg (4 at 2.86 and 2 at 3.22 Å) and 5 Ag (4 at 2.88 and 1 at 3.26 Å)"}, "lowest_mixture_of_other_formulas": [{"formula": "MgAg", "space_group": "Pm-3m", "share_of_atoms": 0.778, "formation_energy_eV_per_atom": -0.211, "structure_is_from": "the Materials Project"}, {"formula": "MgAg3", "space_group": "Cmcm", "share_of_atoms": 0.222, "formation_energy_eV_per_atom": -0.13, "structure_is_by_analogy": true}], "energy_above_that_mixture_meV_per_atom": 56}, "structure": {"cell": {"a": 3.401, "b": 9.604, "c": 9.991}, "sites": [["Mg", "8l", 0, 0.3351, 0.3418], ["Ag", "2a", 0, 0, 0], ["Ag", "4g", 0, 0.3392, 0], ["Ag", "4i", 0, 0, 0.3258]], "relaxed_in": "r²SCAN", "before_relaxation": {"source": "a calculated one from the Alexandria database", "space_group": "Immm", "cell": {"a": 3.767, "b": 9.37, "c": 9.479}, "sites": [["Mg", "8l", 0, 0.336, 0.3372], ["Ag", "2a", 0, 0, 0], ["Ag", "4g", 0, 0.3328, 0], ["Ag", "4i", 0, 0, 0.3299]]}}, "notes_on_the_results": {"notes": ["DFT reaches this structure both by itself and after a learned potential has taken the relaxation's first steps. No distortion of lower symmetry was looked for, except any that an order of spins or orbitals brings, so the crystal may be unstable against one.", "Another structure of this formula, one from Alexandria in space group P6_3/mcm, lies 4 meV per atom above the crystal, which counts as a tie, and has nearly the same volume.", "No lower state came from starting with parallel spins."]}, "run_times": {"relaxation_and_ground_state": ["The learned potential PET-MAD, first guess at the structure, which DFT may not use (9 atoms): 16 s on 4 vCPUs (AMD EPYC).", "r²SCAN single point, 6 runs (9 atoms): from 11 s (192 k-points, light settings) to 22 s (576 k-points) on 4 vCPUs (Intel Xeon), summing to 90 s.", "r²SCAN relaxation, 4 runs (9 atoms): from 10 s (240 k-points, 10 steps) to 20 s (576 k-points, 19 steps) on 16 vCPUs, summing to 59 s.", "r²SCAN relaxation (9 atoms, 81 k-points, 5 steps): 13 s on 4 vCPUs (Intel Xeon).", "r²SCAN single point with band energies (9 atoms, 288 k-points, bands at 218 k-points): 14 s on 16 vCPUs (Intel Xeon).", "Together these used 27 vCPU-minutes."]}}